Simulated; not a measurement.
{"formula": "Cu6ZnSi", "space_group": "P-6m2", "property": "electric field gradients and quadrupole couplings", "method": {"name": "r²SCAN", "program": "dft", "known_error": "In our tests on 74 crystals, 83 quadrupole couplings of various elements lay typically 10% from the measured ones, and within 25% four times in five, though small ones can be far off."}, "notes": ["The gradients are for atoms at rest. Vzz is the tensor's principal value of largest size. A coupling is the size of eQVzz/h, for the isotope's tabulated quadrupole moment Q (Stone, IAEA, INDC(NDS)-0833, 2021). A site's number counts its element's sites in the structure's order."], "caution": "Some of these results are doubtful; see the notes after them.", "structure": {"cell": {"a": 5.107, "c": 4.151}, "sites": [["Cu", "3j", 0.4985, 0.5015, 0], ["Cu", "3k", 0.8323, 0.1677, 0.5], ["Zn", "1a", 0, 0, 0], ["Si", "1d", "1/3", "2/3", 0.5]], "relaxed_in": "r²SCAN", "starting_structure": "a calculated one from the Alexandria database"}, "values": {"sites": {"Cu1": {"Vzz_1e21_V_per_m2": -1.03, "asymmetry": 0.41, "Vzz_axis": "at right angles to c", "isotope": "63Cu", "quadrupole_coupling_size_MHz": 5.5, "highest_NQR_line_MHz": 2.82}, "Cu2": {"Vzz_1e21_V_per_m2": -1.57, "asymmetry": 0.93, "Vzz_axis": "at right angles to c", "isotope": "63Cu", "quadrupole_coupling_size_MHz": 8.35, "highest_NQR_line_MHz": 4.74}, "Zn": {"Vzz_1e21_V_per_m2": -0.66, "asymmetry": 0.0, "isotope": "67Zn", "quadrupole_coupling_size_MHz": 1.93, "highest_NQR_line_MHz": 0.58}, "Si": {"Vzz_1e21_V_per_m2": -0.45, "asymmetry": 0.0}}}, "ground_state": {"method": "r²SCAN", "program": "dft", "energy_above_hull_meV_per_atom": 11, "magnetic_order": "none"}, "notes_on_the_results": {"notes": ["At Cu2, a coarser mesh of k-points changes the gradient by 8%.", "By Löwdin's projections, Cu1's d orbitals hold 9.77 electrons, and dxy + dx²−y² − (dxz + dyz)/2 − dz² is 0.00, with z along the axis of Vzz; Cu2's d orbitals hold 9.77 electrons, and dxy + dx²−y² − (dxz + dyz)/2 − dz² is −0.02, with z along the axis of Vzz. These counts move charge from anions to cations, so they compare only between sites with like neighbours, and to about 0.03 electron. A positive imbalance makes Vzz more positive, but uneven p orbitals, which aren't counted, often outweigh it.", "At Zn and Si, a coarser mesh of k-points may change the gradient by up to a quarter, or by 0.04 × 10²¹ V/m² where it is small.", "Where the asymmetry is near 1, Vzz's sign and axis say little."]}, "run_times": {"this_property": ["r²SCAN single point with electric field gradients (8 atoms, 5,120 k-points): 30 s on 16 vCPUs (AMD EPYC).", "r²SCAN single point with electric field gradients (8 atoms, 2,535 k-points): 48 s on 4 vCPUs (AMD EPYC).", "r²SCAN single point (8 atoms, 1,200 k-points): 39 s on 4 vCPUs (AMD EPYC).", "Together these used 14 vCPU-minutes."]}}